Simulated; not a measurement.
{"formula": "Nb3MnRu4", "space_group": "Pmmm", "property": "Bader charges", "method": {"name": "r²SCAN, with Bader's analysis of the density", "program": "our DFT code", "known_error": "In our tests on over 100 crystals, our DFT code's and VASP's mean charges of an element differed by 0.01 e in the median, and by about 0.3 e at most, in perchlorates, where our DFT code's match a calculation with all the electrons."}, "notes": ["Sites are numbered by element in the order of the structure's list, and are given only where an element's atoms differ by 0.05 e or more.", "A Bader charge is not an oxidation state: in a salt it's usually smaller, and in an alloy it also counts how the atoms share the space.", "Our own script averages the atoms' charges, and gives any maximum of the density on a bond between two like atoms of a non-metal or metalloid to those atoms.", "Electrons between the atoms, as in an electride, count as an atom's unless the density has a maximum there.", "The remaining notes are on the crystal's structure and ground state.", "r²SCAN can give a metal moments that are too large, or that the real one lacks, and can choose the wrong order."], "structure": {"cell": {"a": 3.208, "b": 4.379, "c": 8.74}, "sites": [["Nb", "1a", 0, 0, 0], ["Nb", "2r", 0, 0.5, 0.2619], ["Mn", "1c", 0, 0, 0.5], ["Ru", "1f", 0.5, 0.5, 0], ["Ru", "1h", 0.5, 0.5, 0.5], ["Ru", "2s", 0.5, 0, 0.2465]], "relaxed_in": "r²SCAN", "starting_structure": "a calculated one from the Alexandria database"}, "values": {"mean_charges_e": {"Nb": 1.21, "Mn": 0.65, "Ru": -1.07}, "charges_of_unlike_sites_e": {"Ru1": -1.11, "Ru2": -1.04, "Ru3": -1.07}, "mean_basin_volumes_Å3": {"Nb": 12.9, "Mn": 11.2, "Ru": 18.2}}, "ground_state": {"method": "r²SCAN", "program": "our DFT code", "energy_above_hull_meV_per_atom": 5, "magnetic_order": "ferrimagnetic"}, "run_times": {"this_property": ["Our DFT code, r²SCAN single point with Bader charges (16 atoms, 352 k-points, spin-polarised): 96 s on 16 vCPUs (AMD EPYC)."]}}